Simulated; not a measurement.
{"formula": "Mg2HfPd8", "space_group": "C2/m", "property": "relaxed structure and formation energy", "method": {"name": "r²SCAN", "program": "dft", "known_error": "On alloys and other crystals with few anions or none in our tests, it missed measured formation enthalpies by 0.05 eV per atom and volumes by 1.5% on average. Its competing phases and elements may have used any of our builds. Put on one zero, their energies agreed within 0.13 meV per atom in nine of ten, but about one magnetic run in fifty ended in another state."}, "notes": ["A learned potential took the relaxation's first steps, and DFT finished it. No distortion of lower symmetry was looked for, except any that an order of spins or orbitals brings, so the crystal may be unstable against one.", "The values with spin–orbit coupling rest on a further run, with no atom moved. All the others leave it out.", "The hull is built from a list of measured and predicted phases of these elements, in the same method. Most of those were relaxed by a learned potential and then loosely by DFT, which in a few left the potential's cell as it was.", "In our tests the cohesive energies of 22 transition metals missed by 0.4 eV per atom on average, and a compound carries its elements' errors in proportion.", "The states at the Fermi level are averaged over about 0.1 eV.", "A label such as Pd1 counts that element's sites, in the structure's order.", "The formation energy is relative to hcp Mg, hcp Hf and fcc Pd (ferromagnetic in r²SCAN, unlike the real metal; the moments lower that metal by about 10 meV per Pd atom).", "Our list of phases has no other structure of this formula, so none was compared."], "structure": {"cell": {"a": 14.185, "b": 4.028, "c": 6.264, "beta": 106.47}, "sites": [["Mg", "4i", 0.2776, 0, 0.3473], ["Hf", "2a", 0, 0, 0], ["Pd", "4i", 0.0941, 0, 0.456], ["Pd", "4i", 0.1799, 0, 0.915], ["Pd", "4i", 0.3613, 0, 0.8162], ["Pd", "4i", 0.4583, 0, 0.274]], "relaxed_in": "r²SCAN", "before_relaxation": {"source": "a calculated one from the Alexandria database", "space_group": "C2/m", "cell": {"a": 14.276, "b": 4.08, "c": 6.319, "beta": 106.87}, "sites": [["Mg", "4i", 0.2781, 0, 0.3475], ["Hf", "2a", 0, 0, 0], ["Pd", "4i", 0.0941, 0, 0.4561], ["Pd", "4i", 0.1797, 0, 0.916], ["Pd", "4i", 0.3611, 0, 0.8149], ["Pd", "4i", 0.4586, 0, 0.2733]]}}, "values": {"formation_energy_eV_per_atom": -0.613, "energy_above_hull_meV_per_atom": 55, "cohesive_energy_eV_per_atom": 4.48, "band_gap_eV": 0.0, "states_at_fermi_level_per_eV_per_atom": 0.46, "unenhanced_sommerfeld_coefficient_mJ_per_K2_per_mol_of_atoms": 1.09, "density_g_per_cm3": 10.43, "volume_Å3_per_atom": 15.6, "magnetic_order": "none", "formation_energy_with_spin_orbit_eV_per_atom": -0.61, "band_gap_with_spin_orbit_eV": 0.0, "states_at_fermi_level_with_spin_orbit_per_eV_per_atom": 0.46, "dimensions_of_bonding": 3, "is_polar": false, "nearest_neighbours_Å": {"Mg–Pd": 2.67, "Pd–Pd": 2.74, "Hf–Pd": 2.75}, "neighbours": {"Mg": "10 Pd at 2.67 to 2.87 Å and 2 Mg at 3.03 Å [cuboctahedron]", "Hf": "12 Pd (2 at 2.75, 2 at 2.79 and 8 at 2.82 Å) [cuboctahedron]", "Pd1": "3 Mg (2 at 2.76 and 1 at 2.87 Å), 8 Pd at 2.79 to 2.87 Å and 1 Hf at 2.79 Å [cuboctahedron]", "Pd2": "3 Mg (1 at 2.67 and 2 at 2.77 Å), 1 Hf at 2.75 Å and 8 Pd at 2.79 to 2.83 Å [cuboctahedron]", "Pd3": "7 Pd at 2.77 to 2.82 Å, 3 Mg (2 at 2.80 and 1 at 2.84 Å) and 2 Hf at 2.82 Å [cuboctahedron]", "Pd4": "1 Mg at 2.73 Å, 9 Pd at 2.74 to 2.86 Å and 2 Hf at 2.82 Å [cuboctahedron]"}, "shortest_distances_of_other_pairs_Å": {"Mg–Hf": 3.92}, "lowest_mixture_of_other_formulas": [{"formula": "MgHfPd6", "space_group": "P4/mmm", "share_of_atoms": 0.727, "formation_energy_eV_per_atom": -0.697, "structure_is_from": "Alexandria"}, {"formula": "MgPd2", "space_group": "Pnma", "share_of_atoms": 0.273, "formation_energy_eV_per_atom": -0.587, "structure_is_from": "the Materials Project"}], "energy_above_that_mixture_meV_per_atom": 55}, "notes_on_the_results": {"notes": ["No lower state came from starting with parallel spins."]}, "run_times": {"relaxation_and_ground_state": ["The learned potential PET-MAD, first guess at the structure, which DFT may not use (11 atoms): 11 s on 4 vCPUs (AMD EPYC).", "r²SCAN single point, 2 runs (11 atoms): 13 s (200 k-points, light settings) and 26 s (72 k-points, spin-polarised) on 4 vCPUs (Intel Xeon).", "r²SCAN single point, 3 runs (11 atoms): from 5 s (200 k-points, spin-polarised, light settings) to 20 s (576 k-points) on 16 vCPUs, summing to 31 s.", "r²SCAN relaxation (11 atoms, 243 k-points, 5 steps): 14 s on 16 vCPUs (Intel Xeon).", "r²SCAN single point with band energies (11 atoms, 315 k-points, bands at 348 k-points): 16 s on 16 vCPUs (Intel Xeon).", "r²SCAN single point with density of states (11 atoms, 135 k-points, 1,080-point k-mesh for the density of states): 19 s on 16 vCPUs (Intel Xeon).", "r²SCAN+SOC single point with density of states (11 atoms, 135 k-points, 1,080-point k-mesh for the density of states): 32 s on 16 vCPUs (AMD EPYC).", "Together these used 33 vCPU-minutes."]}}